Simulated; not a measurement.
{"formula": "BaHfSi3O9", "space_group": "P-6c2", "property": "lattice thermal conductivity", "of": {"temperature_K": 300}, "method": {"name": "the phonons' Boltzmann equation with three-phonon, four-phonon and isotope scattering, and wave-like tunnelling between branches, on forces from r²SCAN", "program": "The DFT code, phono3py 4.13 and FourPhonon 1.3, with our own scripts for the force constants", "known_error": "In our test of r²SCAN near 300 K on 44 crystals that are bonded in three dimensions, it lay typically 13% above single crystals' measured values and 50% above polycrystals', and one in ten was off by a factor of 2."}, "notes": ["The crystal is taken as perfectly ordered, and any mixing of its elements on one kind of site, as in a solid solution, would usually lower the conductivity, and greatly if their masses differ widely.", "The conductivity is a mean over directions, for the perfect lattice as it is at 0 K, whether or not that survives to this temperature.", "The force constants were fitted to the forces in 50 randomly displaced supercells, with Born charges found by perturbation theory with r²SCAN.", "The strongest bonds set the cubic forces' share, which says little of a loosely held atom.", "The carriers' medians are weighted by the heat that each mode carries, and that of the free path needn't be the product of the other two. These medians follow whichever modes still carry the heat, so more scattering can raise them.", "Branches are counted from the lowest at each wavevector.", "The phonons' mesh has 245 wavevectors, and a listed mode's share of the heat is that of all its equivalent wavevectors together. The modes nearest Γ also stand for the longer waves that the mesh misses, so their shares, and those of the lowest frequencies, depend on the mesh.", "Tunnelling between branches is in the conductivity, and is left out of the shares of the heat and of the medians.", "The grains' walls are taken to scatter every phonon. The values by axis within one grain have the bulk crystal's tunnelling.", "An element's sites are numbered in the order in which the structure lists them.", "Wavevectors q are in the reciprocal axes of the conventional cell.", "The values leave out spin–orbit coupling.", "The remaining notes are on the crystal's structure and ground state.", "The gap in r²SCAN is typically 20 to 30% too narrow, by our tests."], "structure": {"cell": {"a": 6.772, "c": 10.021}, "sites": [["Ba", "2a", 0, 0, 0], ["Hf", "2c", "1/3", "2/3", 0], ["Si", "6k", 0.4443, 0.0529, 0.25], ["O", "6k", 0.4202, 0.2827, 0.25], ["O", "12l", 0.0869, 0.4081, 0.1165]], "relaxed_in": "r²SCAN", "starting_structure": "a calculated one from the Materials Project"}, "values": {"conductivity_W_per_m_K": 2.8, "conductivity_by_axis_W_per_m_K": {"a": 2.3, "b": 2.3, "c": 3.7}, "isotopically_pure_conductivity_W_per_m_K": 2.8, "conductivity_in_100_nm_grains_W_per_m_K": 1.9, "conductivity_by_axis_within_one_100_nm_grain_W_per_m_K": {"a": 1.6, "b": 1.6, "c": 2.6}, "frequency_below_which_heat_is_carried_in_100_nm_grains_cm-1": {"50%": 71, "90%": 347}, "percent_of_heat_by_the_lowest_three_branches_in_100_nm_grains": 46, "lattice_thermal_diffusivity_mm2_per_s": 1.4, "isochoric_heat_capacity_MJ_per_m3_K": 1.94, "heat_carriers": {"median_free_path_nm": 41, "median_speed_km_per_s": 2.9, "median_lifetime_ps": 11, "percent_of_heat_capacity_that_carries_half_the_heat": 0.39}, "frequency_below_which_heat_is_carried_cm-1": {"50%": 48, "90%": 280}, "percent_of_heat_by_frequency_cm-1": {"0 to 50": 60, "50 to 100": 17, "100 to 150": 5, "150 to 200": 4, "200 to 250": 2, "250 to 300": 3, "300 to 350": 2, "350 to 400": 1, "400 to 450": 1, "over 450": 4}, "percent_of_heat_by_branch": {"1": 21, "2": 27, "3": 15, "4": 1, "5": 3, "6": 4, "7 to 84": 30}, "modes_that_carry_the_most_heat": [{"branch": 2, "at": "q = (1/7, 0, 1/5)", "equivalent_wavevectors": 12, "frequency_cm-1": 34, "speed_km_per_s": 2.9, "lifetime_ps": 40, "percent_of_heat": 11.0}, {"branch": 3, "at": "q = (1/7, 0, 0)", "equivalent_wavevectors": 6, "frequency_cm-1": 49, "speed_km_per_s": 5.7, "lifetime_ps": 12, "percent_of_heat": 7.4}, {"branch": 1, "at": "q = (1/7, 0, 0)", "equivalent_wavevectors": 6, "frequency_cm-1": 27, "speed_km_per_s": 2.9, "lifetime_ps": 43, "percent_of_heat": 7.2}, {"branch": 2, "at": "q = (1/7, 0, 0)", "equivalent_wavevectors": 6, "frequency_cm-1": 27, "speed_km_per_s": 3.0, "lifetime_ps": 37, "percent_of_heat": 6.5}, {"branch": 3, "at": "q = (0, 0, 1/5)", "equivalent_wavevectors": 2, "frequency_cm-1": 43, "speed_km_per_s": 6.0, "lifetime_ps": 27, "percent_of_heat": 5.3}, {"branch": 1, "at": "q = (1/7, 0, 1/5)", "equivalent_wavevectors": 12, "frequency_cm-1": 34, "speed_km_per_s": 2.7, "lifetime_ps": 21, "percent_of_heat": 4.9}, {"branch": 2, "at": "q = (0, 0, 1/5)", "equivalent_wavevectors": 2, "frequency_cm-1": 23, "speed_km_per_s": 3.5, "lifetime_ps": 49, "percent_of_heat": 3.3}, {"branch": 1, "at": "q = (0, 0, 1/5)", "equivalent_wavevectors": 2, "frequency_cm-1": 23, "speed_km_per_s": 3.5, "lifetime_ps": 49, "percent_of_heat": 3.3}], "heat_capacity_weighted_anharmonic_linewidth_percent_of_frequency": 1.8, "cubic_forces_at_classical_thermal_displacements_percent_of_harmonic": 14, "four_phonon_percent_of_heat_carrying_phonons_scattering": 7, "tunnelling_percent_of_conductivity": 11}, "ground_state": {"method": "r²SCAN", "program": "dft", "energy_above_hull_meV_per_atom": 0, "magnetic_order": "none"}, "notes_on_the_results": {"notes": ["The conductivity would be 8% higher without four-phonon scattering, and unchanged in the relaxation-time approximation.", "Our own correction for the longest sound waves, which phono3py's mesh samples poorly, gives 17% of the conductivity.", "Tunnelling isn't calculated again for the mean values without four-phonon scattering, with one isotope of each element and in grains, but is held at 0.29 W/(m K).", "By the fitted force constants, the lowest optical mode at Γ is 61 cm⁻¹, moving the atoms mostly along c, with 73% of its kinetic energy on Ba and 16% on Hf; and the lowest mode of the waves that double the cell, at M, is 32 cm⁻¹, moving the atoms mostly along c, with 80% of its kinetic energy on Ba and 14% on O (10% on O2). Under 40 cm⁻¹ the fit can be off by tens of cm⁻¹, and can hide a weak instability.", "A separate calculation of its harmonic spectrum, by frozen waves, found no imaginary mode at its own wavevectors."]}, "run_times": {"this_property": ["Drawing of randomly displaced supercells: 3 s on 4 vCPUs (AMD EPYC).", "r²SCAN single point, 44 runs: from 9 s (112 atoms, 2 k-points) to 35 s (140 atoms, 6 k-points) on 16 vCPUs, summing to 12 min.", "r²SCAN single point, 10 runs: from 11 s (84 atoms, 1 k-point) to 24 s (112 atoms, 1 k-point) on 4 vCPUs (AMD EPYC), summing to 2.9 min.", "r²SCAN DFPT permittivity and Born charges with their ground state (28 atoms, 48 k-points, further k-points of its own for the field's response): 22 s on 16 vCPUs (AMD EPYC).", "phono3py and FourPhonon, phonon Boltzmann transport with three-phonon scattering and randomly sampled four-phonon processes, after a fit of force constants to given forces (28 atoms, 245 three-phonon q-points): 3.2 min on 16 vCPUs (AMD EPYC).", "Together these used 4.4 vCPU-hours."]}}